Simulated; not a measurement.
{"formula": "Sr2ZnSn2OS6", "space_group": "P-42_1m", "property": "relaxed structure and ground state", "method": {"name": "PBE0", "program": "dft", "in_general": "The crystal is relaxed with density functional theory in a plane-wave PAW code, using PBE0, a hybrid functional with a quarter of exact exchange, with spin. DFT starts from a learned potential's guess (PET-MAD or PET-OMat) where that lies near the starting structure, and from the starting structure too where the guess goes far. A few collinear magnetic orders are tried wherever a moment survives, and the relaxation keeps the starting symmetry unless such an order lowers it. All this is at 0 K, for perfectly ordered crystals, without zero-point energy, spin–orbit coupling, a Hubbard U or long-range dispersion forces. Here r²SCAN relaxes each crystal first and searches its magnetic orders. PBE0 then relaxes it again on a coarser k-mesh, and its energy is corrected to the usual mesh by the change that r²SCAN shows between the two. In HSE06, where we tested it, that leaves an error of about 2 meV per atom in an insulator, and up to 20 in a metal. Where both functionals give a crystal no moments and a gap of over 0.15 eV, and r²SCAN shows that the coarser mesh displaces its structure, that is corrected in the same way.", "caveats": ["PBE0 is meant for wide gaps. In our tests, those that it put under 5 eV were 0.5 eV too wide on average, though ZnO's and AgCl's were a little too narrow."]}, "structure": {"cell": {"a": 9.712, "c": 6.373}, "sites": [["Sr", "4e", 0.1571, 0.6571, 0.491], ["Zn", "2a", 0, 0, 0], ["Sn", "4e", 0.3673, 0.8673, 0.9316], ["O", "2c", 0, 0.5, 0.2058], ["S", "4e", 0.3666, 0.8666, 0.2973], ["S", "8f", 0.0633, 0.1651, 0.2485]], "relaxed_in": "PBE0", "starting_structure": "a measured one from the Crystallography Open Database", "before_relaxation": {"space_group": "P-42_1m", "cell": {"a": 9.664, "c": 6.33}, "sites": [["Sr", "4e", 0.1571, 0.6571, 0.4916], ["Zn", "2a", 0, 0, 0], ["Sn", "4e", 0.3664, 0.8664, 0.9294], ["O", "2c", 0, 0.5, 0.2106], ["S", "4e", 0.366, 0.866, 0.296], ["S", "8f", 0.0637, 0.1642, 0.2521]]}}, "values": {"volume_Å3_per_atom": 25.05, "density_g_per_cm3": 3.79, "formation_energy_eV_per_atom": -1.349, "band_gap_eV": 3.88, "least_direct_gap_eV": 3.91, "magnetic_order": "none"}, "measured": ["The calculation began from the structure of COD 1566786 (Cheng et al., Chemical Science, 2022, doi:10.1039/D2SC00099G)."], "notes_on_the_results": {"notes": ["Relaxed Sr₂ZnSn₂OS₆: space group P-42_1m, 24 atoms in the primitive cell, 25.05 Å³ per atom, 3.79 g/cm³", "Neighbours: Sr has 1 O at 2.82 Å and 7 S at 3.13 to 3.18 Å. Zn has 4 S at 2.34 Å [ZnS₄ tetrahedron, angles 95 to 117°]. Sn has 1 O at 2.02 Å and 3 S (1 at 2.33 and 2 at 2.37 Å) [SnOS₃ tetrahedron, angles 98 to 119°]. O has 2 Sn at 2.02 Å (129° apart) and 2 Sr at 2.82 Å. S1 has 1 Sn at 2.33 Å and 3 Sr (1 at 3.13 and 2 at 3.14 Å). S2 has 1 Zn at 2.34 Å, 1 Sn at 2.37 Å (Zn–S–Sn 108°) and 2 Sr at 3.15 and 3.18 Å. The shortest Sn–Sn distance is 3.64 Å, Zn–Sn 3.82 Å and Sr–Sn 3.90 Å.", "Formation energy: −1.349 eV per atom, from fcc Sr (space group Fm-3m), hcp Zn (space group P6_3/mmc), grey Sn (space group Fd-3m), O₂ molecules and orthorhombic S₈ (space group Fddd).", "Magnetism: no moments.", "r²SCAN had relaxed the crystal to 24.97 Å³ per atom.", "Band gap (PBE0): 3.88 eV, indirect, from M to Γ. The least direct gap is 3.91 eV, at Γ. On this structure r²SCAN's gap is 2.55 eV, and its least direct gap is 2.59 eV. PBE0 is meant for wide gaps. In our tests, those that it put under 5 eV were 0.5 eV too wide on average, though ZnO's and AgCl's were a little too narrow."]}, "run_times": {"this_calculation": ["The learned potential PET-MAD, first guess at the structure, which DFT may not use (24 atoms): 14 s on 4 vCPUs (AMD EPYC).", "r²SCAN single point, 4 runs (24 atoms): from 10 s (8 k-points) to 39 s (72 k-points) on 4 vCPUs (AMD EPYC), summing to 1.8 min.", "r²SCAN relaxation (24 atoms, 16 k-points, 5 steps): 39 s on 4 vCPUs (Intel Xeon).", "PBE0 relaxation (24 atoms, 8 k-points, 5 steps): 56 s on 16 vCPUs (AMD EPYC).", "r²SCAN single point with band energies (24 atoms, 16 k-points, bands at 37 k-points): 29 s on 16 vCPUs (Intel Xeon).", "r²SCAN single point with band energies (24 atoms, 16 k-points, bands at 13 k-points): 25 s on 4 vCPUs (AMD EPYC).", "PBE0 single point (24 atoms, 16 k-points): 2.1 min on 32 vCPUs (Intel Xeon).", "Together these used 1.7 vCPU-hours."]}}